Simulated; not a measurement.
{"formula": "TlNdS2", "space_group": "R-3m", "property": "point defect", "of": {"defect": "interstitial H"}, "method": {"name": "HSE06 supercell at one k-point, with the atoms held where r²SCAN+rVV10 left them after a search in PBEsol, and corrected for its size", "program": "VASP 6.6.1, with our DFT code for the band gap and the permittivities, and pydefect 0.10.1 for the correction", "known_error": "Hydrogen's levels were 0.09 eV from measured ones on average in eight semiconductors."}, "notes": ["Charges from +1 to −1 were calculated, in a supercell of 48 atoms whose images lie 11.4 Å apart. There, at one mean-value k-point, away from Γ, VASP relaxed eleven defect structures with PBEsol, and then, with r²SCAN+rVV10, the best at each charge that the defect held. A relaxation stops, often at its first step in the second functional, once it is predicted to gain under 4 meV more in the first or 8 meV in the second, and that gain is counted. One that runs out of steps may have up to 50 meV left. The size correction (after Kumagai and Oba) uses a static permittivity of 20 to 27 by axis.", "Only its likeliest places were calculated, so a lower one may have been missed. Only the nearest neighbours are listed, so longer bonds may be left out.", "The remaining notes are on the crystal's structure and ground state.", "Nd is calculated as trivalent, with its 4f electrons held in the core, so their moment and levels are left out. Its PAW file is pslibrary's, regenerated with an added f projector that was set by agreement with VASP.", "The gap in r²SCAN+rVV10 is typically 20 to 30% too narrow, by our tests.", "The ground state's values with spin–orbit coupling are our DFT code's without it, plus the changes that VASP finds in r²SCAN, since our DFT code can't add it with our PAW files that hold 4f electrons in the core."], "structure": {"cell": {"a": 4.145, "c": 22.288}, "sites": [["Tl", "3a", 0, 0, 0], ["Nd", "3b", 0, 0, 0.5], ["S", "6c", 0, 0, 0.2358]], "relaxed_in": "r²SCAN+rVV10", "starting_structure": "a calculated one from the Materials Project"}, "values": {"host_band_gap_eV": 2.16, "stable_charges": [1, -1], "transition_levels": [{"charges": "+1/-1", "above_valence_band_eV": 0.95, "below_conduction_band_eV": 1.2}]}, "ground_state": {"method": "r²SCAN+rVV10", "program": "our DFT code", "energy_above_hull_meV_per_atom": 0, "magnetic_order_without_4f_moments": "none"}, "notes_on_the_results": {"notes": ["VASP then ran HSE06 on four of the defect's structures and on the perfect cell, with the atoms held. Those are the states that were stable in r²SCAN or might become so, and the hybrid hasn't tested any other charge. The valence-band top is the perfect cell's highest level, moved by r²SCAN's step from its k-point to the true top, and the gap of 2.2 eV is HSE06's by our DFT code. These values leave out spin–orbit coupling, which hardly changes the ground state's gap. The 4f electrons of Nd are held in the core, so any band edge, level or trapping that they would bring is left out.", "As the Fermi level rises through the gap, the defect's charge goes from +1 to −1. (+1/−1) lies 0.95 eV above the valence-band top and 1.20 eV below the conduction-band bottom. It takes more than one electron at once (negative U), and there the charge 0 lies 0.85 eV higher.", "Counting from the valence-band top, the study from r²SCAN+rVV10's energies, in the same gap, has (+1/−1) at 0.82 eV.", "At a charge of +1, it has 1 S at 1.36 Å. At a charge of −1, it has 3 Nd at 2.31 Å and 4 S at 2.59 to 2.73 Å."]}, "run_times": {"this_property": ["Our DFT code, r²SCAN single point, 2 runs (4 atoms): 5 s (100 k-points) and 6 s (392 k-points) on 4 vCPUs (AMD EPYC).", "Our DFT code, r²SCAN single point with band energies, 3 runs (4 atoms): from 6 s (100 k-points, bands at 42 k-points) to 8 s (100 k-points, bands at 68 k-points) on 4 vCPUs (AMD EPYC), summing to 20 s.", "Our DFT code, HSE06 single point with band energies, 2 runs (4 atoms, 100 k-points): 2.1 min (bands at 1 k-point) and 2.5 min (bands at 3 k-points) on 16 vCPUs (AMD EPYC).", "Our DFT code, r²SCAN DFPT Γ-point phonons, permittivity and Born charges with their ground state (4 atoms, 196 k-points, 256-point k-mesh for the field's response in a reduced basis, 1,920-point k-mesh for the sum of the electric susceptibility): 4.1 min on 4 vCPUs (AMD EPYC).", "pydefect, finite-size charge corrections, 21 runs: 2 to 3 s each on 4 vCPUs, summing to 45 s.", "Its runs, timed or not, include those on the perfect crystal, and the semilocal search for the defect's structures."]}}